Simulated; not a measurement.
{"formula": "AgAlO2", "space_group": "P6_3/mmc", "property": "pair of antisites", "of": {"defect": "Ag and Al on each other's sites", "charge": 0}, "method": {"name": "r²SCAN supercell, relaxed in a fixed cell", "program": "dft", "known_error": "It wasn't checked against measurement; in seven tests a larger cell changed it by up to 0.34 eV, and may change it by more where the two atoms aren't neighbours or leave their sites."}, "notes": ["Two nearby atoms of unlike elements, from among Ag and Al, were exchanged in a supercell of 96 atoms that repeats every 10.0 Å, and all atoms were relaxed in the fixed cell.", "Only the neutral defect was calculated, though in a crystal with a gap a charged one may cost less.", "The remaining notes are on the crystal's structure and ground state.", "r²SCAN puts Cu's and Ag's filled d levels too high, so such a compound's gap is typically 0.8 to 1.5 eV too narrow, and can close."], "structure": {"cell": {"a": 2.88, "c": 12.26}, "sites": [["Ag", "2c", "1/3", "2/3", 0.25], ["Al", "2a", 0, 0, 0], ["O", "4f", "1/3", "2/3", 0.0779]], "relaxed_in": "r²SCAN", "starting_structure": "a measured one from the Crystallography Open Database"}, "values": {"energy_to_exchange_two_nearby_atoms_eV": 7.78}, "ground_state": {"method": "r²SCAN", "program": "dft", "energy_above_hull_meV_per_atom": 0, "magnetic_order": "none"}, "notes_on_the_results": {"notes": ["The pair is Ag–Al (3.49 Å), whose exchange takes 7.78 eV.", "The mean distance to the atoms that were nearest to each site goes from 2.11 to 1.81 Å with Al on Ag's site (2 O) and from 1.92 to 2.21 Å with Ag on Al's site (6 O, which end at 2.11 to 2.42 Å). The distances that shorten by 0.4 Å or more, to under 3.6 Å, are 2 Ag–O from 3.57 to 3.07 Å and 1 O–O from 4.22 to 3.56 Å.", "The exchanged atoms' moments: Ag +0.4 μB, against +0.0 on its own site. Each is counted in a sphere whose size follows the atom's shortest bond, so part of a change can come from that. It has a moment of 2.00 μB. The crystal's gap in r²SCAN is 1.90 eV, and the swap leaves 3.0 electrons in it, about 0.5 eV above the valence band, and 1.0 electrons in it, about 1.2 eV above the valence band. Its empty levels lie down to about 0.2 eV under the conduction band.", "A learned potential (PET-OMat) gave DFT its first guess, and found no other low minimum by pushing the atoms around this pair, leaving aside any in which it goes back."]}, "run_times": {"this_property": ["The learned potential PET-OMat, relaxations of a supercell with an antisite pair (96 atoms, 1 defect position): 43 s on 16 vCPUs (AMD EPYC).", "r²SCAN relaxation in a fixed cell, 3 runs (96 atoms, 2×2×2 k-mesh): from 47 s (5 steps) to 2.2 min (spin-polarised, 8 steps) on 16 vCPUs (AMD EPYC), summing to 4.2 min.", "r²SCAN single point, 4 runs (96 atoms, spin-polarised): from 45 s (2×2×2 k-mesh) to 3.0 min (3×3×3 k-mesh) on 16 vCPUs (AMD EPYC), summing to 6.2 min.", "r²SCAN single point, 2 runs (8 atoms): 5 s (96 k-points) and 5 s (324 k-points) on 4 vCPUs (AMD EPYC).", "Together these used 3.0 vCPU-hours.", "Its runs, timed or not, include those on the perfect crystal."]}}